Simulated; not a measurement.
{"formula": "MgFe4P12", "space_group": "Im-3", "property": "Bader charges", "method": {"name": "r²SCAN, with Bader's analysis of the density", "program": "our DFT code", "known_error": "In our tests on over 100 crystals, our DFT code's and VASP's mean charges of an element differed by 0.01 e in the median, and by about 0.3 e at most, in perchlorates, where our DFT code's match a calculation with all the electrons."}, "notes": ["Sites are numbered by element in the order of the structure's list, and are given only where an element's atoms differ by 0.05 e or more.", "A range is over the atoms of one site, which the magnetic order or its distortion makes unlike.", "A Bader charge is not an oxidation state: in a salt it's usually smaller, and in an alloy it also counts how the atoms share the space.", "Our own script averages the atoms' charges, and gives any maximum of the density on a bond between two like atoms of a non-metal or metalloid to those atoms.", "Electrons between the atoms, as in an electride, count as an atom's unless the density has a maximum there.", "The remaining notes are on the crystal's structure and ground state.", "r²SCAN puts the magnetic metals Cr, Fe and Co too low in energy beside many of their compounds, so one that has been made can seem unstable, most of all where that element is among its competing phases.", "r²SCAN can give a metal moments that are too large, or that the real one lacks, and can choose the wrong order."], "caution": "The crystal's structure or ground state is in some doubt; see the notes after the results.", "values": {"mean_charges_e": {"Mg": 1.7, "Fe": 0.32, "P": -0.25}, "charges_of_unlike_sites_e": {"Fe": {"from": 0.28, "to": 0.34}}, "mean_basin_volumes_Å3": {"Mg": 6.2, "Fe": 10.1, "P": 15.6}}, "structure": {"cell": {"a": 7.758}, "sites": [["Mg", "2a", 0, 0, 0], ["Fe", "8c", 0.25, 0.25, 0.25], ["P", "24g", 0, 0.147, 0.3516]], "relaxed_in": "r²SCAN", "starting_structure": "a calculated one from the Alexandria database"}, "ground_state": {"method": "r²SCAN", "program": "our DFT code", "energy_above_hull_meV_per_atom": 99, "magnetic_order": "ferromagnetic"}, "notes_on_the_results": {"notes": ["The remaining notes are on the crystal's structure and ground state.", "In its magnetic order, a distortion shifts atoms by up to 0.01 Å, which is averaged out in the structure that is given."]}, "run_times": {"this_property": ["Our DFT code, r²SCAN single point with Bader charges (17 atoms, 8×8×8 k-mesh, spin-polarised): 82 s on 16 vCPUs (AMD EPYC)."]}}